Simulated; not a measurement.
{"formula": "Sr2RhCuZn6", "space_group": "Fm-3m", "property": "plasma frequency and Fermi velocity", "method": {"name": "r²SCAN", "program": "The DFT code and BoltzTraP2 26.3.1", "known_error": "In our tests on 28 metals, its plasma frequencies missed the measured ones by 13% in the median and were mostly too high, most of all in the magnets Fe and FeSn, at 1.7 and 2.6 times the measured."}, "notes": ["BoltzTraP2 interpolated the bands from 4285 irreducible k-points. The sums over the Fermi surface are at 300 K, without spin–orbit coupling. The plasma frequency is Drude's, unscreened. All electrons are taken to have one mean free path λ, which isn't calculated. Correlations that make electrons heavier are left out."], "structure": {"cell": {"a": 9.454}, "sites": [["Sr", "8c", 0.25, 0.25, 0.25], ["Rh", "4a", 0, 0, 0], ["Cu", "4b", 0.5, 0.5, 0.5], ["Zn", "24e", 0.254, 0, 0]], "relaxed_in": "r²SCAN", "starting_structure": "a calculated one from the Alexandria database"}, "values": {"plasma_frequency_eV": 3.47, "rms_fermi_velocity_1e5_m_per_s": 5.64, "resistivity_times_mean_free_path_1e-16_ohm_m2": 25.1}, "ground_state": {"method": "r²SCAN", "program": "dft", "energy_above_hull_meV_per_atom": 87, "magnetic_order": "none"}, "notes_on_the_results": {"notes": ["On their own k-mesh, these sums have 0.31 states per eV and atom at the Fermi level."]}, "run_times": {"this_property": ["r²SCAN single point with band energies, 2 runs (10 atoms, 6×6×6 k-mesh): 14 s (bands at 20 k-points) and 19 s (bands at 45 k-points) on 4 vCPUs (Intel Xeon).", "r²SCAN single point with band energies, 13 runs (10 atoms, 6×6×6 k-mesh): from 7 s (bands at 249 k-points) to 52 s (bands at 1,428 k-points) on 16 vCPUs, summing to 5.0 min.", "BoltzTraP2, band interpolation and Boltzmann transport, 6 runs (10 atoms, 8 bands): from 9 s (20 irreducible k-points) to 70 s (1,540 irreducible k-points) on 4 vCPUs (AMD EPYC), summing to 2.4 min.", "BoltzTraP2, band interpolation and Boltzmann transport (10 atoms, 8 bands, 4,285 irreducible k-points): 3.9 min on 32 vCPUs (Intel Xeon).", "Together these used 3.6 vCPU-hours."]}}